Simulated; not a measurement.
{"molecule": "CH2FCH=CH2", "what": "The cross section and rate for the ionisation of 3-fluoropropene by electrons, with its polarisability, in the gas", "formula": "C3H5F", "smiles": "C=CCF", "about": "Each species is calculated as one molecule in vacuum, in its lowest form found. Molecules are chosen to fill series, and some have never been made.", "series": ["The ions of fluoropropenes, in the gas"], "method": {"structure": "The lowest form found of the neutral, a singlet, from starts that the learned potential OrbMol-v2 proposed. It was relaxed in ωB97X-D3(BJ), in PySCF.", "cross_section": "The binary-encounter-Bethe (BEB) model of Kim and Rudd (Phys. Rev. A 50, 3954), a formula with no fitted constant, on the binding and kinetic energies of Hartree–Fock orbitals from PySCF 2.15.1. Those are in def2-TZVP. The level with the largest share (99%) of the orbital that ωB97X-D3(BJ)'s ion lacks is moved to ωB97M-V's vertical ionisation energy, as is any that lies above that, and the others keep Hartree–Fock's energies, which are often too deep. The rates depend strongly on those levels, so they're rougher than the peak. It's the total over all the ions that a collision gives, but leaves out excitation followed by autoionisation. Orbitals of like energies are listed together.", "on_G₀W₀'s_levels": "The same sum, on ωB97X-D3(BJ)'s orbitals in that basis, with their binding energies from PySCF's G₀W₀ (density-fitted, by analytic continuation), and with no level moved. Each estimates a band of the photoelectron spectrum, without spin–orbit coupling, though beyond about 20 eV a real band often breaks up into satellites. Levels that DFT puts deeper than 40 eV only keep DFT's energies, and are marked so. A level's make-up is Löwdin's, in the free atoms' orbitals.", "dipole_and_polarisability": "ωB97M-V without its VV10 term, in PySCF, with all electrons in x2c-TZVPPall and diffuse functions. The polarisability is the electronic part alone, from the dipole in small static fields."}, "checks_against_measurements": ["On 13 measured peak cross sections of main-group molecules (etchants, CO2 and halides of Si, Ga, Ge and Sn), BEB on Hartree–Fock's levels is off by a mean of 1.54 Å² (20.6%), and it misses the limits that were set beforehand (20% in values, 50% in their differences, and 85% of those with the right sign). Its mean signed error is -9.8%, and its largest is 3.71 Å². Its differences between related molecules are 38% off, and 10 of the 11 that are clearly not zero have the right sign. On those 13, BEB on G₀W₀'s levels is off by 22.7%, and misses the limits too. On 7 more (alcohols, oxides of nitrogen and C2H2), which are too few to judge, the two are off by 12.5% and 20.6%, or 16.1% and 19.5% with a rough value for SiMe4.", "The rates, and the cross sections away from the peak, aren't checked.", "On 240 measured photoelectron bands up to 20 eV, of 50 small closed-shell molecules with no metal (matched in order), G₀W₀ is off by a mean of 0.24 eV (1.6%) and at most 1.0 eV, which passes the limit of 3% that was set beforehand. On 58 measured first bands of closed shells, many with heavy atoms, G₀W₀ is off by a mean of 0.15 eV (1.3%) and at most 0.5 eV, which passes the limit of 3% that was set beforehand. Radicals' aren't checked.", "On 16 measured polarisabilities (of hydrides, halides, three metallocenes and OsO4), ωB97M-V is off by a mean of 0.31 Å³ (3.6%), which passes the limit of 6% that was set beforehand, as do its trends. Its mean signed error is -2.2%, and its largest is 0.93 Å³. Its differences between related molecules are 11% off, and 23 of the 23 that are clearly not zero have the right sign."], "vertical_ionisation_energy_eV": {"ωB97M-V": 10.13, "PBE0-D3(BJ)": 10.06, "r²SCAN-D4": 9.96, "B2GP-PLYP-D3(BJ)": 10.2, "CCSD(T)": 10.41}, "Hartree–Fock_orbitals_[binding_eV,kinetic_eV,electrons]": [[10.2, 27.8, 2, "moved to the ionisation energy"], [13.7, 40.1, 2], [14.8, 54.6, 2], [15.2, 46.5, 2], [16.6, 45.9, 2], [18.2, 56.8, 2], [19.2, 55.8, 4], [21.1, 43.5, 2], [25.7, 45.2, 2], [29.3, 43.0, 2], [43.2, 100.2, 2], [306.4, 435.9, 6], [715.0, 1013.4, 2]], "BEB_cross_section_Å²": {"12 eV": 0.264, "15 eV": 0.743, "20 eV": 2.06, "30 eV": 4.55, "50 eV": 6.95, "70 eV": 7.68, "100 eV": 7.74, "200 eV": 6.45, "500 eV": 3.93, "1000 eV": 2.42}, "its_peak": {"eV": 86, "Å²": 7.8}, "BEB_rate_coefficient_for_Maxwellian_electrons_m³_per_s": {"kT = 2 eV": {"value": 1.3e-16, "with_the_methods'_highest_and_lowest_ionisation_energies": [1.1e-16, 1.5e-16]}, "kT = 3 eV": {"value": 1.1e-15, "with_the_methods'_highest_and_lowest_ionisation_energies": [1e-15, 1.2e-15]}, "kT = 5 eV": {"value": 7.8e-15, "with_the_methods'_highest_and_lowest_ionisation_energies": [7.4e-15, 8.1e-15]}, "kT = 10 eV": {"value": 4.5e-14, "with_the_methods'_highest_and_lowest_ionisation_energies": [4.4e-14, 4.6e-14]}}, "on_G₀W₀'s_levels": {"G₀W₀_levels_[binding_eV,kinetic_eV,electrons,make-up]": [[10.3, 30.3, 2, "89% C 2p"], [12.8, 53.0, 2, "45% C 2p, 31% F 2p"], [13.5, 67.9, 2, "62% F 2p, 21% C 2p"], [14.0, 49.2, 2, "39% C 2p, 29% F 2p"], [15.2, 46.8, 2, "56% C 2p, 22% F 2p"], [16.8, 55.5, 2, "41% F 2p, 40% C 2p"], [17.4, 44.3, 4, "47% C 2p, 32% F 2p"], [19.2, 44.3, 2, "31% C 2p, 25% H 1s"], [22.9, 45.9, 2, "42% C 2s, 22% C 2p"], [25.5, 44.3, 2, "65% C 2s"], [37.3, 99.5, 2, "79% F 2s"], [280.4, 435.5, 6, "99% C 1s", "DFT's"], [673.3, 1012.8, 2, "100% F 1s", "DFT's"]], "BEB_cross_section_Å²": {"12 eV": 0.212, "15 eV": 0.809, "20 eV": 2.4, "30 eV": 5.2, "50 eV": 7.78, "70 eV": 8.54, "100 eV": 8.56, "200 eV": 7.09, "500 eV": 4.31, "1000 eV": 2.65}, "its_peak": {"eV": 84, "Å²": 8.64}, "BEB_rate_coefficient_for_Maxwellian_electrons_m³_per_s": {"kT = 2 eV": 1.3e-16, "kT = 3 eV": 1.2e-15, "kT = 5 eV": 8.7e-15, "kT = 10 eV": 5.1e-14}, "agreement": "Its first level, at 10.34 eV, is 2% above ωB97M-V's vertical ionisation energy. Its peak is 11% above that on Hartree–Fock's levels, and its rate at kT = 3 eV is 6% above theirs."}, "in_ωB97M-V": {"dipole_moment_D": 1.76, "mean_polarisability_Å³": 6.02}, "atoms_in_ωB97X-D3(BJ)_Å": "C 0.000 0.000 0.000; C -0.682 1.080 -0.348; C -1.962 1.523 0.289; F -2.355 0.664 1.304; H 0.921 -0.265 -0.505; H -0.344 -0.648 0.798; H -0.331 1.724 -1.151; H -2.770 1.557 -0.450; H -1.850 2.523 0.724", "run_times": ["ωB97X-D3(BJ) relaxations of a neutral species, with its vibrations, and its single points in four functionals and with spin–orbit coupling, and its ions at that structure, its Hartree–Fock orbitals and its dipole in small fields, in PySCF (9 atoms): 229 s on 4 vCPUs (AMD EPYC).", "ωB97X-D3(BJ) single points of a neutral and its cation, with the neutral's Hartree–Fock orbitals and G0W0 levels, in PySCF (9 atoms): 21 s on 4 vCPUs (AMD EPYC)."]}